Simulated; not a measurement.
{"series": "Loss of X from ZnBrX as a radical, in the gas", "what_changes": "the ligand X", "about": "These values are gathered from the members' own records, and the series may have further members that aren't given here. A pair of members is compared in the methods that have both. The methods disagree on it if two put it in opposite orders, each by more than any stated margin, and it's otherwise too close to tell if one is within that margin. Signs are counted likewise. A percentage is null where the mean size is within the margin. Agreement between methods doesn't show that they're right.", "quantities": [{"quantity": "the reaction's enthalpy at 298 K, in kJ/mol", "methods_and_checks": ["Single points, in Gaussian bases, on PBE0-D3(BJ) structures, with shared vibrational and spin–orbit terms. CCSD(T) is in a triple-zeta basis, with MP2's correction to quadruple zeta. A member may never have been made. The check that follows covers only the members that are marked as within it. On 36 measured main-group bond enthalpies (nearly all to H, halogens or alkyls, and none of them to Ga or In), ωB97M-V is off by a mean of 10 kJ/mol (3.1%), and passes the marks that were set beforehand."], "members": [{"member": "ZnHBr (X = H)", "note": "It's within the check.", "ωB97M-V": 331.8, "PBE0-D3(BJ)": 313.4, "r²SCAN-D4": 323.1, "ωB97M(2)": 331.1, "CCSD(T)": 337.8}, {"member": "ZnMeBr (X = Me)", "note": "Bonds like this one missed the check: ωB97M-V puts the first bonds of ZnEt2, CdMe2 and HgMe2 15 to 26% over their measured values, and CCSD(T) is high too.", "ωB97M-V": 311.1, "PBE0-D3(BJ)": 298.0, "r²SCAN-D4": 289.7, "ωB97M(2)": 315.4, "CCSD(T)": 322.5}, {"member": "ZnClBr (X = Cl)", "note": "It's within the check.", "ωB97M-V": 427.6, "PBE0-D3(BJ)": 418.6, "r²SCAN-D4": 423.2, "ωB97M(2)": 425.9, "CCSD(T)": 429.7}, {"member": "ZnBr2 (X = Br)", "note": "It's within the check.", "ωB97M-V": 365.8, "PBE0-D3(BJ)": 366.6, "r²SCAN-D4": 371.0, "ωB97M(2)": 376.5, "CCSD(T)": 381.4}], "agreement": {"margin": 4.0, "all methods": {"on_each_member's_sign": {"agree": 4, "disagree": 0}, "on_each_pair's_order": {"agree": 6, "disagree": 0}}, "PBE0-D3(BJ) against ωB97M-V": {"on_each_member's_sign": {"agree": 4, "disagree": 0}, "on_each_pair's_order": {"agree": 6, "disagree": 0}, "mean_difference": -9.93, "mean_absolute_difference_as_percent_of_the_mean_size": 2.9, "mean_absolute_difference_in_changes_between_members_as_percent_of_their_mean_size": 16.1}, "r²SCAN-D4 against ωB97M-V": {"on_each_member's_sign": {"agree": 4, "disagree": 0}, "on_each_pair's_order": {"agree": 6, "disagree": 0}, "mean_difference": -7.33, "mean_absolute_difference_as_percent_of_the_mean_size": 2.8, "mean_absolute_difference_in_changes_between_members_as_percent_of_their_mean_size": 21.9}, "ωB97M(2) against ωB97M-V": {"on_each_member's_sign": {"agree": 4, "disagree": 0}, "on_each_pair's_order": {"agree": 6, "disagree": 0}, "mean_difference": 3.15, "mean_absolute_difference_as_percent_of_the_mean_size": 1.2, "mean_absolute_difference_in_changes_between_members_as_percent_of_their_mean_size": 11.0}, "CCSD(T) against ωB97M-V": {"on_each_member's_sign": {"agree": 4, "disagree": 0}, "on_each_pair's_order": {"agree": 6, "disagree": 0}, "mean_difference": 8.77, "mean_absolute_difference_as_percent_of_the_mean_size": 2.4, "mean_absolute_difference_in_changes_between_members_as_percent_of_their_mean_size": 12.0}}}, {"quantity": "the length of the bond that breaks, in Å", "methods_and_checks": ["Relaxed in PBE0-D3(BJ), in the DFT code. On 33 measured gas-phase bond lengths, PBE0-D3(BJ) is off by a mean of 0.009 Å (0.5%), and passes the marks that were set beforehand."], "members": [{"member": "ZnHBr (X = H)", "PBE0-D3(BJ)": 1.508}, {"member": "ZnMeBr (X = Me)", "PBE0-D3(BJ)": 1.914}, {"member": "ZnClBr (X = Cl)", "PBE0-D3(BJ)": 2.071}, {"member": "ZnBr2 (X = Br)", "PBE0-D3(BJ)": 2.203}]}]}